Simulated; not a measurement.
{"formula": "MgZr2Zn6", "space_group": "P6/mmm", "property": "magnetic ground state among collinear orders", "method": {"name": "r²SCAN", "program": "dft", "known_error": "On metals with no moment on V to Ni or in an f shell in our tests, it told rightly whether a magnet has a net moment or is an antiferromagnet in 4 of 7, gave moments to 7 of 18 that have no magnetic order, and made weak magnets' moments several times too large. Its competing phases and elements may have used any of our builds. Put on one zero, their energies agreed within 0.13 meV per atom in nine of ten, but about one magnetic run in fifty ended in another state."}, "notes": ["The moments are spins alone, and a site's is that within a sphere whose radius is about 0.4 of its atom's shortest bond."], "caution": "Some of these results are doubtful; see the notes after them.", "structure": {"cell": {"a": 7.484, "c": 3.138}, "sites": [["Mg", "1a", 0, 0, 0], ["Zr", "2c", "1/3", "2/3", 0], ["Zn", "6k", 0.3337, 0, 0.5]], "relaxed_in": "r²SCAN", "starting_structure": "a calculated one from the Alexandria database"}, "values": {"magnetic_order": "antiferromagnetic", "kind_of_order_is_decided_in_this_method": true, "net_moment_μB_per_formula_unit": 0.0, "site_moments_μB": {"Zr": [0.26, -0.26]}, "list_of_orders": [{"order": "the ground state's order (spins opposed in all of the Zr–Zr pairs at 4.32 Å)", "energy_meV_per_magnetic_atom": -6.1}, {"order": "no moments", "energy_meV_per_magnetic_atom": 0}]}, "ground_state": {"method": "r²SCAN", "program": "dft", "energy_above_hull_meV_per_atom": 54}, "notes_on_the_results": {"notes": ["By their coarse meshes of k-points, the list's energies can be several meV off.", "Spins are parallel out to 3.14 Å, and opposed in all of the Zr–Zr pairs at 4.32 Å and in all at 5.34 Å. The spins form alternating (100) layers, 2.2 to 4.3 Å apart. Only some starts reach its moments, and DFT often gives such a metal moments that the real one lacks, so this one's may not be real.", "This is the lowest state found from ten collinear starts. The list's distances and energies, per Zr, are from rougher runs with fewer k-points, on the structure relaxed from parallel spins. With the full k-points, and relaxed only where that promised a gain, this state lies 9.6 meV per Zr below the state without moments. Relaxing this order promised next to no gain, so its structure is the one to which the parallel start relaxed."]}}